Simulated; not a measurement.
{"formula": "MgTe", "space_group": "F-43m", "property": "point defect", "of": {"defect": "Sb on Te's site"}, "method": {"name": "DD-RSH-CAM supercell at one k-point, with the atoms held where r²SCAN+rVV10 left them after a search in PBEsol, and corrected for its size", "program": "VASP 6.6.1, with our DFT code for the band gap and the permittivities, and pydefect 0.10.1 for the correction", "known_error": "Four deep acceptors' levels were 0.4 to 1.2 eV deeper than measured."}, "notes": ["Charges from +3 to −1 were calculated, in a supercell of 54 atoms whose images lie 13.7 Å apart. There, at one mean-value k-point, away from Γ, VASP relaxed 17 defect structures with PBEsol, and then, with r²SCAN+rVV10, the best at each charge that the defect held. A relaxation stops, often at its first step in the second functional, once it is predicted to gain under 4 meV more in the first or 8 meV in the second, and that gain is counted. One that runs out of steps may have up to 50 meV left. The size correction (after Kumagai and Oba) uses a static permittivity of 7.2.", "Only the nearest neighbours are listed, so longer bonds may be left out.", "The remaining notes are on the crystal's structure and ground state.", "The gap in r²SCAN+rVV10 is typically 20 to 30% too narrow, by our tests.", "With spin–orbit coupling a gap in r²SCAN+rVV10 is usually too narrow, so it needn't be nearer the real one than the gap without."], "caution": "Some of these results are doubtful; see the notes after them.", "values": {"host_band_gap_eV": 4.04, "stable_charges": [3, 1, 0, -1], "transition_levels": [{"charges": "+3/+1", "above_valence_band_eV": 0.35, "below_conduction_band_eV": 3.68}, {"charges": "+1/0", "above_valence_band_eV": 1.07, "below_conduction_band_eV": 2.96}, {"charges": "0/-1", "above_valence_band_eV": 1.39, "below_conduction_band_eV": 2.64}]}, "structure": {"cell": {"a": 6.441}, "sites": [["Mg", "4a", 0, 0, 0], ["Te", "4c", 0.25, 0.25, 0.25]], "relaxed_in": "r²SCAN+rVV10", "starting_structure": "a calculated one from the Open Quantum Materials Database"}, "ground_state": {"method": "r²SCAN+rVV10", "program": "our DFT code", "energy_above_hull_meV_per_atom": 0, "magnetic_order": "none"}, "notes_on_the_results": {"notes": ["VASP then ran DD-RSH-CAM on five of the defect's structures and on the perfect cell, with the atoms held. Those are the states that were stable in r²SCAN or might become so, and the hybrid hasn't tested any other charge. The valence-band top is the perfect cell's highest level, moved by r²SCAN's step from its k-point to the true top, and the gap of 4.0 eV is DD-RSH-CAM's by our DFT code. These values leave out spin–orbit coupling, which narrows the ground state's gap by 0.26 eV. DD-RSH-CAM's share of exact exchange falls from 100% at short range to 20% at long range, which is the inverse of the crystal's electronic permittivity, and is half way between at 0.4 Å.", "As the Fermi level rises through the gap, the defect's charge goes from +3 to +1, then 0, then −1. (+3/+1) lies 0.35 eV above the valence-band top and 3.68 eV below the conduction-band bottom. It takes more than one electron at once (negative U), and there the charge +2 lies 0.12 eV higher. (+1/0) lies 1.07 eV above the valence-band top and 2.96 eV below the conduction-band bottom. (0/−1) lies 1.39 eV above the valence-band top and 2.64 eV below the conduction-band bottom.", "Counting from the valence-band top, the study from r²SCAN+rVV10's energies, in HSE06's gap of 3.3 eV, has (+2/+1) at 0.05 eV; (+1/0) at 0.57 eV; (0/−1) at 1.27 eV. That puts (+2/+1) 3.28 eV, (+1/0) 2.76 eV and (0/−1) 2.06 eV below HSE06's conduction-band bottom.", "At a charge of −1, it has 4 Mg at 2.70 Å, where Te had 4 Mg at 2.79 Å. At a charge of 0, with one unpaired electron and 62% of the atoms' spin on one Sb, it has 4 Mg at 2.76 to 2.87 Å, where Te had 4 Mg at 2.79 Å. At a charge of +1, it has 4 Mg at 2.80 to 3.01 Å and 1 Te at 2.89 Å, where Te had 4 Mg at 2.79 Å, and lies 0.6 Å off the site, and one Te atom has moved 1.2 Å towards the defect's site. At a charge of +3, it has 2 Mg at 2.86 to 2.98 Å and 2 Te at 2.89 to 2.92 Å, where Te had 4 Mg at 2.79 Å (of which 2 Mg are now 3.77 to 5.02 Å away), and lies 1.6 Å off the site, and 2 Mg atoms have moved 0.8 to 1.0 Å away from the defect's site.", "At a charge of +3, DD-RSH-CAM leaves a force of 0.7 eV/Å, net of any in the perfect cell, on an atom, so that state might gain up to some tenths of an eV by relaxing."]}, "run_times": {"this_property": ["Our DFT code, r²SCAN DFPT permittivity and Born charges with their ground state (2 atoms, 5×5×5 k-mesh, further k-points of its own for the field's response): 4 s on 4 vCPUs (Intel Xeon 6975P-C).", "Our DFT code, RPA@r²SCAN dielectric matrix at one q-point with its ground state (2 atoms, 2×2×2 k-mesh, 600 empty bands, 150 eV screening cutoff): 4 s on 4 vCPUs (AMD EPYC).", "Our DFT code, DD-RSH-CAM single point (2 atoms, 4×4×4 k-mesh): 5 s on 16 vCPUs (AMD EPYC).", "Our DFT code, r²SCAN single point, 2 runs (2 atoms): 3 s (5×5×5 k-mesh) and 4 s (8×8×8 k-mesh) on 4 vCPUs (Intel Xeon).", "Our DFT code, r²SCAN single point with band energies, 3 runs (2 atoms): from 3 s (5×5×5 k-mesh, bands at 11 k-points) to 6 s (7×7×7 k-mesh, bands at 4 k-points) on 4 vCPUs, summing to 13 s.", "Our DFT code, HSE06 single point (2 atoms, 4×4×4 k-mesh): 6 s on 16 vCPUs (AMD EPYC).", "Our DFT code, r²SCAN DFPT Γ-point phonons, permittivity and Born charges with their ground state (2 atoms, 5×5×5 k-mesh, further k-points of its own for the field's response): 11 s on 4 vCPUs (AMD EPYC).", "pydefect, finite-size charge corrections, 22 runs: 2 to 3 s each on 4 vCPUs, summing to 45 s.", "Its runs, timed or not, include those on the perfect crystal, and the semilocal search for the defect's structures."]}}